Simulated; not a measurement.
{"formula": "CaPtP", "space_group": "P2_13", "property": "electric field gradients and quadrupole couplings", "method": {"name": "r²SCAN", "program": "dft", "known_error": "In our tests on 74 crystals, 83 quadrupole couplings of various elements lay typically 10% from the measured ones, and within 25% four times in five, though small ones can be far off."}, "notes": ["The gradients are for atoms at rest. Vzz is the tensor's principal value of largest size. A coupling is the size of eQVzz/h, for the isotope's tabulated quadrupole moment Q (Stone, IAEA, INDC(NDS)-0833, 2021).", "Spin–orbit coupling is left out, which can move the gradients at and beside Pt. In our tests it moved some heavy elements' by next to nothing, and Bi's in Bi₂Se₃ by over half."], "caution": "Some of these results are doubtful; see the notes after them.", "structure": {"cell": {"a": 6.227}, "sites": [["Ca", "4a", 0.0924, 0.0924, 0.0924], ["Pt", "4a", 0.4177, 0.4177, 0.4177], ["P", "4a", 0.8132, 0.8132, 0.8132]], "relaxed_in": "r²SCAN", "starting_structure": "a calculated one from the Alexandria database"}, "values": {"sites": {"Ca": {"Vzz_1e21_V_per_m2": 1.06, "asymmetry": 0.0, "Vzz_axis": "along ⟨111⟩ (towards a neighbouring P)", "isotope": "43Ca", "quadrupole_coupling_size_MHz": 1.05, "highest_NQR_line_MHz": 0.225}, "Pt": {"Vzz_1e21_V_per_m2": null}, "P": {"Vzz_1e21_V_per_m2": -1.35, "asymmetry": 0.0}}}, "ground_state": {"method": "r²SCAN", "program": "dft", "energy_above_hull_meV_per_atom": 39, "magnetic_order": "none"}, "notes_on_the_results": {"notes": ["In 10²¹ V/m², Vzz comes out as +32.2 (asymmetry 0.00) at Pt. That isn't given as a value, since it's what is left of large parts that cancel, on which our codes have disagreed.", "Among the atoms of Ca, Vzz lies along 4 different directions.", "At P, a coarser mesh of k-points may change the gradient by up to a quarter, or by 0.04 × 10²¹ V/m² where it is small.", "The remaining notes are on the crystal's structure and ground state.", "The crystal lies 39 meV per atom above another structure of this formula, one from the Materials Project in space group Pmc2_1."]}, "run_times": {"this_property": ["r²SCAN single point with electric field gradients (12 atoms, 864 k-points): 11 s on 16 vCPUs (Intel Xeon).", "r²SCAN single point with electric field gradients (12 atoms, 432 k-points): 34 s on 4 vCPUs (Intel Xeon).", "Together these used 5.2 vCPU-minutes."]}}